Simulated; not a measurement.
{"formula": "Ti3Nb2C4", "space_group": "C2/m", "property": "electric field gradients and quadrupole couplings", "method": {"name": "r²SCAN", "program": "dft", "known_error": "In our tests on 74 crystals, 83 quadrupole couplings of various elements lay typically 10% from the measured ones, and within 25% four times in five, though small ones can be far off."}, "notes": ["The gradients are for atoms at rest. Vzz is the tensor's principal value of largest size. A coupling is the size of eQVzz/h, for the isotope's tabulated quadrupole moment Q (Stone, IAEA, INDC(NDS)-0833, 2021). A site's number counts its element's sites in the structure's order."], "caution": "Some of these results are doubtful; see the notes after them.", "values": {"sites": {"Ti1": {"Vzz_1e21_V_per_m2": -1.2, "asymmetry": 0.53, "isotope": "49Ti", "quadrupole_coupling_size_MHz": 7.18, "highest_NQR_line_MHz": 1.49}, "Ti2": {"Vzz_1e21_V_per_m2": 2.11, "asymmetry": 0.31, "isotope": "49Ti", "quadrupole_coupling_size_MHz": 12.6, "highest_NQR_line_MHz": 2.67}, "Nb": {"Vzz_1e21_V_per_m2": -8.4, "asymmetry": 0.3, "Vzz_axis": "towards a neighbouring C", "isotope": "93Nb", "quadrupole_coupling_size_MHz": 65.0, "highest_NQR_line_MHz": 10.8}, "C1": {"Vzz_1e21_V_per_m2": -0.32, "asymmetry": 0.89}, "C2": {"Vzz_1e21_V_per_m2": -0.86, "asymmetry": 0.52}}}, "structure": {"cell": {"a": 10.224, "b": 3.111, "c": 7.549, "beta": 119.14}, "sites": [["Ti", "2a", 0, 0, 0], ["Ti", "4i", 0.2068, 0, 0.8134], ["Nb", "4i", 0.3963, 0, 0.6116], ["C", "4i", 0.2, 0, 0.2977], ["C", "4i", 0.398, 0, 0.1004]], "relaxed_in": "r²SCAN", "starting_structure": "a calculated one from the Alexandria database"}, "ground_state": {"method": "r²SCAN", "program": "dft", "energy_above_hull_meV_per_atom": 4, "magnetic_order": "none"}, "notes_on_the_results": {"notes": ["By Löwdin's projections, Nb's d orbitals hold 4.04 electrons, and dxy + dx²−y² − (dxz + dyz)/2 − dz² is +0.07, with z along the axis of Vzz. These counts move charge from anions to cations, so they compare only between sites with like neighbours, and to about 0.03 electron. A positive imbalance makes Vzz more positive, but uneven p orbitals, which aren't counted, often outweigh it.", "At Ti1, Ti2, C1 and C2, a coarser mesh of k-points may change the gradient by up to a quarter, or by 0.04 × 10²¹ V/m² where it is small.", "Where the asymmetry is near 1, Vzz's sign and axis say little."]}, "run_times": {"this_property": ["r²SCAN single point with electric field gradients, 2 runs (9 atoms): 12 s (1,701 k-points) and 25 s (3,888 k-points) on 16 vCPUs (AMD EPYC).", "r²SCAN single point (9 atoms, 882 k-points): 9 s on 16 vCPUs (AMD EPYC).", "Together these used 12 vCPU-minutes."]}}